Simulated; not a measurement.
{"formula": "Cr2FeRh9", "space_group": "P4/mmm", "property": "Bader charges", "method": {"name": "r²SCAN, with Bader's analysis of the density", "program": "our DFT code", "known_error": "In our tests on over 100 crystals, our DFT code's and VASP's mean charges of an element differed by 0.01 e in the median, and by about 0.3 e at most, in perchlorates, where our DFT code's match a calculation with all the electrons."}, "notes": ["Sites are numbered by element in the order of the structure's list, and are given only where an element's atoms differ by 0.05 e or more.", "A Bader charge is not an oxidation state: in a salt it's usually smaller, and in an alloy it also counts how the atoms share the space.", "Our own script averages the atoms' charges, and gives any maximum of the density on a bond between two like atoms of a non-metal or metalloid to those atoms.", "Electrons between the atoms, as in an electride, count as an atom's unless the density has a maximum there.", "The remaining notes are on the crystal's structure and ground state.", "r²SCAN puts the magnetic metals Cr, Fe and Co too low in energy beside many of their compounds, so one that has been made can seem unstable, most of all where that element is among its competing phases.", "r²SCAN can give a metal moments that are too large, or that the real one lacks, and can choose the wrong order."], "values": {"mean_charges_e": {"Cr": 1.03, "Fe": 0.77, "Rh": -0.31}, "charges_of_unlike_sites_e": {"Rh1": -0.26, "Rh2": -0.34, "Rh3": -0.34, "Rh4": -0.3}, "mean_basin_volumes_Å3": {"Cr": 9.6, "Fe": 9.9, "Rh": 14.8}}, "structure": {"cell": {"a": 3.782, "c": 11.356}, "sites": [["Cr", "2g", 0, 0, 0.3339], ["Fe", "1a", 0, 0, 0], ["Rh", "1c", 0.5, 0.5, 0], ["Rh", "2e", 0, 0.5, 0.5], ["Rh", "2h", 0.5, 0.5, 0.3331], ["Rh", "4i", 0, 0.5, 0.1663]], "relaxed_in": "r²SCAN", "starting_structure": "a calculated one from the Alexandria database"}, "ground_state": {"method": "r²SCAN", "program": "our DFT code", "energy_above_hull_meV_per_atom": 8, "magnetic_order": "ferrimagnetic"}, "run_times": {"this_property": ["Our DFT code, r²SCAN single point with Bader charges (12 atoms, 486 k-points, spin-polarised): 34 s on 16 vCPUs (AMD EPYC)."]}}